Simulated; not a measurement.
{"formula": "SnHPO4", "space_group": "P2_1/c", "property": "large polarons", "method": {"name": "r²SCAN+rVV10, by Fröhlich's model and Feynman's solution of it, from the band masses, the Born charges and the vibrations at Γ, with the response to a field in r²SCAN", "program": "dft", "known_error": "In our tests on six simple semiconductors and halides, the electrons' coupling lay within 20% of the value that follows from measurements in five (listed by Devreese, arXiv:cond-mat/0004497) and was half of it in CuCl (whose measured phonon we took from memory), and holes, edges of d or f bands and compounds of Pb, Bi or Po weren't tested."}, "notes": ["Spin–orbit coupling is left out. Where an edge is made of the levels of Sn, other than s levels, it can change that carrier's mass severalfold, and the other values change with the mass.", "Masses are in electron masses, at the polar phonons' energy from each band edge, and α is the Fröhlich coupling. The model leaves out short-range forces, which can trap a carrier whatever its α.", "Here k is in the reciprocal vectors of the cell that is given.", "The remaining notes are on the crystal's structure and ground state.", "The gap in r²SCAN+rVV10 is typically 20 to 30% too narrow, by our tests."], "caution": "Some of these results are doubtful; see the notes after them.", "values": {"electron_frohlich_coupling": 4.08, "electron_polaron_binding_meV": 193, "electron_polaron_mass_m_e": 2.1, "hole_frohlich_coupling": 5.39, "hole_polaron_binding_meV": 257, "hole_polaron_mass_m_e": null, "mean_longitudinal_polar_phonon_meV": 44}, "structure": {"cell": {"a": 4.595, "b": 13.431, "c": 5.753, "beta": 98.37}, "sites": [["Sn", "4e", 0.0609, 0.1552, 0.119], ["H", "4e", 0.4118, 0.0131, 0.7093], ["P", "4e", 0.4184, 0.6506, 0.9251], ["O", "4e", 0.186, 0.7183, 0.7864], ["O", "4e", 0.3127, 0.2135, 0.4658], ["O", "4e", 0.3039, 0.59, 0.1151], ["O", "4e", 0.4878, 0.0805, 0.7699]], "relaxed_in": "r²SCAN+rVV10", "starting_structure": "a measured one from the Crystallography Open Database"}, "ground_state": {"method": "r²SCAN+rVV10", "program": "dft", "energy_above_hull_meV_per_atom": 0, "magnetic_order": "none"}, "notes_on_the_results": {"notes": ["ε∞ is 3.38 and ε₀ is 22.0, and 1/ε∞ − 1/ε₀, as a mean over directions, is 0.242. The longitudinal polar modes that screen most lie between 15 and 141 meV. One mean stands for them only roughly.", "Electrons, at the zone-boundary point k = (0.5, 0, 0): the conductivity mass is 0.75, and α uses ⟨√m⟩² = 0.76. Summed over the polar modes, α is 4.08, and with a mean phonon of 45 meV the length √(ħ/2mω) is 10.6 Å. The polaron is bound by 193 meV, and its mass is 2.1.", "Holes, at the zone-boundary point k = (0.5, 0, 0): the conductivity mass is 1.2, and α uses ⟨√m⟩² = 1.3. Summed over the polar modes, α is 5.39, and with a mean phonon of 44 meV the length √(ħ/2mω) is 8.2 Å. The polaron is bound by 257 meV, and its mass is 8.3. With the band's anisotropy, the coupling is taken to add to the polaron's mass as α = 6.06 would in a round band. By direction and band, the masses run from about 0.83 to 3.9 or more, so one mass stands for them only roughly. The polaron's mass counts as no value, since at so strong a coupling it rises steeply with any error in α, and the carrier may trap itself."]}, "run_times": {"this_property": ["r²SCAN+rVV10 finite-difference Γ-point phonons with their ground state (28 atoms, 30 k-points): 2.7 min on 16 vCPUs (AMD EPYC).", "r²SCAN DFPT permittivity and Born charges with their ground state (28 atoms, 30 k-points, further k-points of its own for the field's response): 31 s on 16 vCPUs (AMD EPYC).", "r²SCAN+rVV10 single point with band energies (28 atoms, 30 k-points, bands at 105 k-points): 17 s on 16 vCPUs (AMD EPYC).", "Together these used 56 vCPU-minutes."]}}